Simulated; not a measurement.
{"series": "A free film of a compound in the phase wurtzite (P6₃mc) with (11-20) faces, 10 layers of cations thick, at +2% biaxial strain, bare", "what_changes": "the compound", "about": "These values are gathered from the members' own records, and the series may have further members that aren't given here. A pair of members is compared in the methods that have both. The methods disagree on it if two put it in opposite orders, each by more than any stated margin, and it's otherwise too close to tell if one is within that margin. Signs are counted likewise. A percentage is null where the mean size is within the margin. Agreement between methods doesn't show that they're right.", "quantities": [{"quantity": "the mean surface energy of its two faces, in J/m²", "methods_and_checks": ["Single points, in VASP unless another code is named, on r²SCAN+rVV10 structures that the learned potential PET-MAD searched, at 0 K with static nuclei. One-shot HSE06 is HSE06's energy and levels on r²SCAN+rVV10's orbitals, without self-consistency. r²SCAN+rVV10's bare surface energies, as means over Wulff shapes, against 17 measured on oxides, nearly all by calorimetry on powders: 28% off on average (our mark is 25%), and 7 are too large in size; the changes between them are 79% off (mark 50%), and 37 of 49 go the right way. This missed our marks. The measurements disagree too: monoclinic ZrO2 has 3.45 J/m² by its heat of solution (Radha et al., 2009), and 1.93 by that of adsorbing water (Drazin and Castro, 2015). r²SCAN+rVV10's shifts of the outer atoms, against 18 from diffraction on TiO2, Al2O3, MgO and ZnO: 64% off on average (our mark is 40%), and 12 are too large in size; 16 of 18 have the right sign. This missed our marks. A search with twice the effort, from another seed, found a lower form, by over 0.02 J/m², in 0 of 40 bare films that keep their phase. The largest gain was 0.00 J/m², or 0% of their mean surface energy. The records give the forms so found, but a film with no such start may have missed as much."], "members": [{"member": "AlN", "r²SCAN+rVV10": 2.59, "r²SCAN": 2.395, "PBEsol": 2.31, "LDA": 2.43, "one-shot HSE06": 2.306}, {"member": "GaN", "r²SCAN+rVV10": 2.065, "r²SCAN": 1.845, "PBEsol": 1.746, "LDA": 1.901, "one-shot HSE06": 1.751}, {"member": "ZnO", "r²SCAN+rVV10": 1.27, "r²SCAN": 1.09, "PBEsol": 0.974, "LDA": 1.129, "one-shot HSE06": 0.964}], "agreement": {"margin": 0.02, "all methods": {"on_each_member's_sign": {"agree": 3, "disagree": 0}, "on_each_pair's_order": {"agree": 3, "disagree": 0}}, "r²SCAN against r²SCAN+rVV10": {"on_each_member's_sign": {"agree": 3, "disagree": 0}, "on_each_pair's_order": {"agree": 3, "disagree": 0}, "mean_difference": -0.198, "mean_absolute_difference_as_percent_of_the_mean_size": 10.0, "mean_absolute_difference_in_changes_between_members_as_percent_of_their_mean_size": 3.0}, "PBEsol against r²SCAN+rVV10": {"on_each_member's_sign": {"agree": 3, "disagree": 0}, "on_each_pair's_order": {"agree": 3, "disagree": 0}, "mean_difference": -0.298, "mean_absolute_difference_as_percent_of_the_mean_size": 15.1, "mean_absolute_difference_in_changes_between_members_as_percent_of_their_mean_size": 3.0}, "LDA against r²SCAN+rVV10": {"on_each_member's_sign": {"agree": 3, "disagree": 0}, "on_each_pair's_order": {"agree": 3, "disagree": 0}, "mean_difference": -0.155, "mean_absolute_difference_as_percent_of_the_mean_size": 7.8, "mean_absolute_difference_in_changes_between_members_as_percent_of_their_mean_size": 1.7}, "one-shot HSE06 against r²SCAN+rVV10": {"on_each_member's_sign": {"agree": 3, "disagree": 0}, "on_each_pair's_order": {"agree": 3, "disagree": 0}, "mean_difference": -0.301, "mean_absolute_difference_as_percent_of_the_mean_size": 15.3, "mean_absolute_difference_in_changes_between_members_as_percent_of_their_mean_size": 2.3}}}, {"quantity": "the film's energy over the compound's usual crystal, in meV per cation", "methods_and_checks": ["Single points, in VASP unless another code is named, on r²SCAN+rVV10 structures that the learned potential PET-MAD searched, at 0 K with static nuclei. One-shot HSE06 is HSE06's energy and levels on r²SCAN+rVV10's orbitals, without self-consistency. r²SCAN+rVV10's bare surface energies, as means over Wulff shapes, against 17 measured on oxides, nearly all by calorimetry on powders: 28% off on average (our mark is 25%), and 7 are too large in size; the changes between them are 79% off (mark 50%), and 37 of 49 go the right way. This missed our marks. The measurements disagree too: monoclinic ZrO2 has 3.45 J/m² by its heat of solution (Radha et al., 2009), and 1.93 by that of adsorbing water (Drazin and Castro, 2015). r²SCAN+rVV10's shifts of the outer atoms, against 18 from diffraction on TiO2, Al2O3, MgO and ZnO: 64% off on average (our mark is 40%), and 12 are too large in size; 16 of 18 have the right sign. This missed our marks. A search with twice the effort, from another seed, found a lower form, by over 0.02 J/m², in 0 of 40 bare films that keep their phase. The largest gain was 0.00 J/m², or 0% of their mean surface energy. The records give the forms so found, but a film with no such start may have missed as much."], "members": [{"member": "AlN", "r²SCAN+rVV10": 471.3, "r²SCAN": 435.0, "PBEsol": 413.3, "LDA": 448.6, "one-shot HSE06": 421.1}, {"member": "GaN", "r²SCAN+rVV10": 408.2, "r²SCAN": 361.8, "PBEsol": 347.6, "LDA": 395.8, "one-shot HSE06": 350.5}, {"member": "ZnO", "r²SCAN+rVV10": 251.5, "r²SCAN": 214.4, "PBEsol": 193.2, "LDA": 236.5, "one-shot HSE06": 189.1}], "agreement": {"margin": 3.0, "all methods": {"on_each_member's_sign": {"agree": 3, "disagree": 0}, "on_each_pair's_order": {"agree": 3, "disagree": 0}}, "r²SCAN against r²SCAN+rVV10": {"on_each_member's_sign": {"agree": 3, "disagree": 0}, "on_each_pair's_order": {"agree": 3, "disagree": 0}, "mean_difference": -39.9, "mean_absolute_difference_as_percent_of_the_mean_size": 10.6, "mean_absolute_difference_in_changes_between_members_as_percent_of_their_mean_size": 4.6}, "PBEsol against r²SCAN+rVV10": {"on_each_member's_sign": {"agree": 3, "disagree": 0}, "on_each_pair's_order": {"agree": 3, "disagree": 0}, "mean_difference": -59.0, "mean_absolute_difference_as_percent_of_the_mean_size": 15.6, "mean_absolute_difference_in_changes_between_members_as_percent_of_their_mean_size": 1.2}, "LDA against r²SCAN+rVV10": {"on_each_member's_sign": {"agree": 3, "disagree": 0}, "on_each_pair's_order": {"agree": 3, "disagree": 0}, "mean_difference": -16.7, "mean_absolute_difference_as_percent_of_the_mean_size": 4.4, "mean_absolute_difference_in_changes_between_members_as_percent_of_their_mean_size": 4.7}, "one-shot HSE06 against r²SCAN+rVV10": {"on_each_member's_sign": {"agree": 3, "disagree": 0}, "on_each_pair's_order": {"agree": 3, "disagree": 0}, "mean_difference": -56.8, "mean_absolute_difference_as_percent_of_the_mean_size": 15.1, "mean_absolute_difference_in_changes_between_members_as_percent_of_their_mean_size": 5.6}}}, {"quantity": "the film's gap, in eV", "methods_and_checks": ["Single points, in VASP unless another code is named, on r²SCAN+rVV10 structures that the learned potential PET-MAD searched, at 0 K with static nuclei. One-shot HSE06 is HSE06's energy and levels on r²SCAN+rVV10's orbitals, without self-consistency. The crystals' ionisation energies in HSE06, one-shot or self-consistent, against 9 from photoemission on oxides and GaN: 7% off on average (our mark is 10%), and 3 are too large in size; the changes between them are 71% off (mark 50%), and 24 of 27 go the right way. This missed our marks. A search with twice the effort, from another seed, found a lower form, by over 0.02 J/m², in 0 of 40 bare films that keep their phase. The largest gain was 0.00 J/m², or 0% of their mean surface energy. The records give the forms so found, but a film with no such start may have missed as much. One-shot gaps are wider than self-consistent ones by 10% in TiO2, 32% in CeO2, and within 5% of them in our other compounds that had both."], "members": [{"member": "AlN", "r²SCAN+rVV10": 3.54, "one-shot HSE06": 4.27}, {"member": "GaN", "r²SCAN+rVV10": 2.02, "one-shot HSE06": 2.91}, {"member": "ZnO", "r²SCAN+rVV10": 1.4, "one-shot HSE06": 2.71}], "agreement": {"margin": 0.05, "one-shot HSE06 against r²SCAN+rVV10": {"on_each_member's_sign": {"agree": 3, "disagree": 0}, "on_each_pair's_order": {"agree": 3, "disagree": 0}, "mean_difference": 0.977, "mean_absolute_difference_as_percent_of_the_mean_size": 42.1, "mean_absolute_difference_in_changes_between_members_as_percent_of_their_mean_size": 27.1}}}, {"quantity": "the crystal's ionisation energy through the film's faces, as their mean, in eV", "methods_and_checks": ["Single points, in VASP unless another code is named, on r²SCAN+rVV10 structures that the learned potential PET-MAD searched, at 0 K with static nuclei. One-shot HSE06 is HSE06's energy and levels on r²SCAN+rVV10's orbitals, without self-consistency. The crystals' ionisation energies in HSE06, one-shot or self-consistent, against 9 from photoemission on oxides and GaN: 7% off on average (our mark is 10%), and 3 are too large in size; the changes between them are 71% off (mark 50%), and 24 of 27 go the right way. This missed our marks. A search with twice the effort, from another seed, found a lower form, by over 0.02 J/m², in 0 of 40 bare films that keep their phase. The largest gain was 0.00 J/m², or 0% of their mean surface energy. The records give the forms so found, but a film with no such start may have missed as much. One-shot gaps are wider than self-consistent ones by 10% in TiO2, 32% in CeO2, and within 5% of them in our other compounds that had both."], "members": [{"member": "AlN", "r²SCAN+rVV10": 6.32, "one-shot HSE06": 6.89}, {"member": "GaN", "r²SCAN+rVV10": 5.99, "one-shot HSE06": 6.53}, {"member": "ZnO", "r²SCAN+rVV10": 6.24, "one-shot HSE06": 7.28}], "agreement": {"margin": 0.05, "one-shot HSE06 against r²SCAN+rVV10": {"on_each_member's_sign": {"agree": 3, "disagree": 0}, "on_each_pair's_order": {"agree": 2, "disagree": 1}, "mean_difference": 0.717, "mean_absolute_difference_as_percent_of_the_mean_size": 11.6, "mean_absolute_difference_in_changes_between_members_as_percent_of_their_mean_size": 151.5}}}, {"quantity": "the mean surface stress, in N/m", "methods_and_checks": ["Single points, in VASP unless another code is named, on r²SCAN+rVV10 structures that the learned potential PET-MAD searched, at 0 K with static nuclei. One-shot HSE06 is HSE06's energy and levels on r²SCAN+rVV10's orbitals, without self-consistency. It hasn't been checked against measurements. A search with twice the effort, from another seed, found a lower form, by over 0.02 J/m², in 0 of 40 bare films that keep their phase. The largest gain was 0.00 J/m², or 0% of their mean surface energy. The records give the forms so found, but a film with no such start may have missed as much."], "members": [{"member": "AlN", "r²SCAN+rVV10": -1.57}, {"member": "GaN", "r²SCAN+rVV10": -1.55}, {"member": "ZnO", "r²SCAN+rVV10": -0.88}]}, {"quantity": "the polar shift in the film's middle, as a percentage of the crystal's", "methods_and_checks": ["Single points, in VASP unless another code is named, on r²SCAN+rVV10 structures that the learned potential PET-MAD searched, at 0 K with static nuclei. One-shot HSE06 is HSE06's energy and levels on r²SCAN+rVV10's orbitals, without self-consistency. It hasn't been checked against measurements. A search with twice the effort, from another seed, found a lower form, by over 0.02 J/m², in 0 of 40 bare films that keep their phase. The largest gain was 0.00 J/m², or 0% of their mean surface energy. The records give the forms so found, but a film with no such start may have missed as much."], "members": [{"member": "AlN", "r²SCAN+rVV10": 100.0}, {"member": "GaN", "r²SCAN+rVV10": 100.0}, {"member": "ZnO", "r²SCAN+rVV10": 100.0}]}]}